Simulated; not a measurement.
{"formula": "Hf2Pd3In", "space_group": "Cmmm", "property": "orbital make-up of the electronic states", "method": {"name": "r²SCAN, with Löwdin's projections of the states", "program": "our DFT code", "known_error": "In our tests on 61 crystals, our DFT code and VASP agreed within 0.05 eV on a centre and 1 point on a share nine times in ten, but another choice of orbitals often changes a share by 10 to 60% of itself, and typically moves a centre by 0.1 eV, or by 0.3 for an early metal's d and 0.7 for a metal's p."}, "notes": ["Our DFT code projects the states on free atoms' orbitals, made orthogonal by Löwdin's method, and our own script averages over energy, so counts and shares are approximate.", "A shell's centre is the mean energy of the middle 80% of its filled states, over all its element's atoms, and its marks are the means around their 10% and 90% points. Its count includes its share of the bonds, so a formally empty shell has one too.", "Energies are from the Fermi level, and states are counted down to −12 eV, or −17 for Hf 5d, In 5s and In 5p. A shell may have gaps between its marks, so its centre is a mean and needn't be a level. Weight in a distant band can pull a mark far out, and the centre too.", "Densities of states are of both spins, and are converged to about 5%, except beside narrow peaks and in dips. Those at the Fermi level are averaged over about 0.1 eV, so beside a steep edge they take in its tail.", "The rest of the states lies in shells that aren't named, such as most elements' outer s, or in no orbital, as between the atoms. Most metals' empty p shells aren't projected on, so their neighbours' counts and shares take in part of that weight.", "These states are calculated without spin–orbit coupling, which would split Hf 5d and In 5p."], "structure": {"cell": {"a": 4.593, "b": 14.002, "c": 3.383}, "sites": [["Hf", "4i", 0, 0.3384, 0], ["Pd", "2c", 0.5, 0, 0.5], ["Pd", "4j", 0, 0.1842, 0.5], ["In", "2a", 0, 0, 0]], "relaxed_in": "r²SCAN", "starting_structure": "a calculated one from the Alexandria database"}, "values": {"filled_shells": {"Hf 5d": {"electrons_per_atom": 2.8, "centre_eV": -3.0, "lower_mark_eV": -5.4, "upper_mark_eV": -0.4}, "Pd 4d": {"electrons_per_atom": 9.2, "centre_eV": -3.94, "lower_mark_eV": -5.2, "upper_mark_eV": -2.5}, "In 5s": {"electrons_per_atom": 1.1, "centre_eV": -6.14, "lower_mark_eV": -8.3, "upper_mark_eV": -1.2}, "In 5p": {"electrons_per_atom": 2.4, "centre_eV": -3.21, "lower_mark_eV": -6.3, "upper_mark_eV": -0.6}}, "states_at_the_fermi_level_per_eV_per_atom": 0.42, "mean_states_per_eV_per_atom_in_ranges_from_the_fermi_level": {"−1.5 to 0 eV": 0.55, "−0.3 to 0 eV": 0.42, "0 to 0.3 eV": 0.46, "0 to 1.5 eV": 0.72}, "shares_at_the_fermi_level_percent": {"Hf 5d": 51, "Pd 4d": 19, "In 5p": 7, "In 5s": 3, "the rest": 19}, "states_at_the_fermi_level_per_eV_per_atom_of_its_element": {"Hf 5d": 0.64, "Pd 4d": 0.16, "In 5s": 0.085, "In 5p": 0.19}}, "ground_state": {"method": "r²SCAN", "program": "our DFT code", "energy_above_hull_meV_per_atom": 99, "magnetic_order": "none"}, "notes_on_the_results": {"notes": ["Within 1.5 eV of the Fermi level the density of states, per eV and atom and averaged over about 0.1 eV, is highest (0.99) at +0.80 eV. It stays above half of that from +0.23 to +1.43 eV. Within 1.5 eV of the Fermi level it is lowest (0.41) at −0.10 eV."]}, "run_times": {"this_property": ["Our DFT code, r²SCAN single point with density of states (6 atoms, 704 k-points, 4,275-point k-mesh for the density of states): 40 s on 16 vCPUs (Intel Xeon)."]}}